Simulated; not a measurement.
{"formula": "Ba2Mg6Zn3", "space_group": "P-62m", "property": "plasma frequency and Fermi velocity", "method": {"name": "r²SCAN", "program": "The DFT code and BoltzTraP2 26.3.1", "known_error": "In our tests on 28 metals, its plasma frequencies missed the measured ones by 13% in the median and were mostly too high, most of all in the magnets Fe and FeSn, at 1.7 and 2.6 times the measured."}, "notes": ["BoltzTraP2 interpolated the bands from 960 irreducible k-points. The sums over the Fermi surface are at 300 K, without spin–orbit coupling. The plasma frequency is Drude's, unscreened. All electrons are taken to have one mean free path λ, which isn't calculated. Correlations that make electrons heavier are left out."], "values": {"plasma_frequency_eV": 3.79, "rms_fermi_velocity_1e5_m_per_s": 4.14, "resistivity_times_mean_free_path_1e-16_ohm_m2": 16.6, "lowest_plasma_frequency_eV": 3.11, "highest_plasma_frequency_eV": 4.88, "resistivity_times_mean_free_path_along_best_axis_1e-16_ohm_m2": 9.89, "resistivity_times_mean_free_path_along_worst_axis_1e-16_ohm_m2": 25.1}, "structure": {"cell": {"a": 8.699, "c": 4.64}, "sites": [["Ba", "2c", "1/3", "2/3", 0], ["Mg", "3f", 0.2009, 0, 0], ["Mg", "3g", 0.716, 0, 0.5], ["Zn", "3g", 0.3764, 0, 0.5]], "relaxed_in": "r²SCAN", "starting_structure": "a calculated one from the Alexandria database"}, "ground_state": {"method": "r²SCAN", "program": "dft", "energy_above_hull_meV_per_atom": 84, "magnetic_order": "none"}, "notes_on_the_results": {"notes": ["The plasma frequency is 3.11 eV in the ab plane and 4.88 along c, with a root mean square of 3.79. On their own k-mesh, these sums have 0.89 states per eV and atom at the Fermi level.", "The resistivity times λ is 25.1 × 10⁻¹⁶ Ω m² in the ab plane and 9.89 along c, with a harmonic mean of 16.6."]}, "run_times": {"this_property": ["r²SCAN single point with band energies (11 atoms, 225 k-points, bands at 36 k-points): 21 s on 4 vCPUs (AMD EPYC).", "r²SCAN single point with band energies, 8 runs (11 atoms, 225 k-points): from 15 s (bands at 80 k-points) to 40 s (bands at 960 k-points) on 16 vCPUs (AMD EPYC), summing to 3.3 min.", "BoltzTraP2, band interpolation and Boltzmann transport, 5 runs (11 atoms, 8 bands): from 6 s (36 irreducible k-points) to 18 s (960 irreducible k-points) on 4 vCPUs (AMD EPYC), summing to 47 s.", "Together these used 58 vCPU-minutes."]}}